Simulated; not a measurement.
{"material": "ZrO2 with Ho on 6.25% of the cation sites and compensating vacancies on 1.56% of the O sites, stress-free", "series": ["ZrO2 with 2 X on cation sites and 1 anion vacancy, in a cell of 32 formula units, stress-free: the element X changes", "Fluorite oxides with 2 Ho on cation sites and 1 anion vacancy, in a cell of 32 formula units, stress-free: the host changes", "ZrO2 with 2n Ho on cation sites and n anion vacancies, in a cell of 32 formula units, stress-free: the number n changes"], "method": "Plane-wave PAW DFT in our DFT code, with static nuclei, in a neutral periodic cell of 32 formula units, Zr30Ho2O63. Structures were searched with the learned potential PET-MAD, which also proposed the steps, and relaxed on r²SCAN+rVV10's forces at the k-point (¼, ¼, ¼). Values in r²SCAN, PBEsol and LDA are each relaxed again in that functional, on its own lattice, and HSE06's are single points on the r²SCAN+rVV10 structures. Energies, gaps and charges are taken on four k-points that include Γ, after a search for lower electronic states, which also tries spin in the main method, and in the others if the gap is narrow. A gap is between the last filled and the first empty level there, a defect's included. The smooth cutoff is centred at 570 eV, or 510 eV in HSE06. The cell's edges are free and its angles held, but for the monoclinic phase's own. The polar phase's long axis is a, its polar and spacer layers alternate along b, and its polar axis is c. Space groups are those of the pure oxides. Each phase was tested for a plateau by relaxing its atoms further, towards 0.001 eV/Å, and then its cell if they moved, and any fall of over 0.5 meV per formula unit was kept. The cations are in one fixed quasi-random arrangement. The 4f shell of Ho is held in the core. Coordinations are Hoppe's effective ones, with their weighted bond lengths. PET-MAD tried each compensating vacancy or guest anion on each site in turn, separately in each stress-free phase. The search for the tetragonal phase leans against forms in which Hf and Zr lose their eighth bond, and of two searches for a sevenfold phase, one that keeps it whole is preferred to one that half collapses. Two cells' levels are lined up by the mean electrostatic potential at their O atoms. There is no vibrational, surface or interface energy.", "known_errors": ["The checks against measurements give mean differences, for r²SCAN+rVV10 unless another method is named. Our marks were set beforehand. A value's is in brackets, and changes between compositions or stresses have to be within 50% of their size, with 80% going the right way.", "The polar phase's lattice constants, against measured ones of HfO2 with Ce, Y or Zr and of ZrO2: 0.6% off on 16 values (mark 1%). This met our marks.", "The HSE06 gap, against a film of Hf0.5Zr0.5O2: 6% too high on 1 value (mark 10%). This met our marks.", "The tetragonal phase's energy over the monoclinic's at 0 K, against the heats of that change in hot HfO2 and ZrO2: 28% too high on 2 values (mark 30%); the change is 98% off. This missed our marks.", "Whether the dopants with which one lab found a high remanent polarisation (Y, La, Sr, Ba, Nd, Sm and Er) favour polar over monoclinic HfO2, at 6.25%, more than those with a low one (Al, Ga, In, Mg, Co and Ni): 42 of 42 pairs go the right way. This met our marks. The order within either group wasn't tested.", "Which way HfO2's phases move with more Y, Sr, Ba, Mg or Ce, against experiment: 5 of 6 go the right way. This met our marks. The wrong one is Mg's.", "Other dopants weren't checked, nor the effects of vacancies or strain.", "VASP's r²SCAN+rVV10 differs by 6% on 23 energies (of 36 meV per formula unit on average).", "In undoped crystals, on 33 energies (of 47 meV per formula unit on average), the differences from the RPA are 6% for r²SCAN+rVV10, 33% for r²SCAN, 13% for PBEsol, 35% for LDA and 50% for HSE06.", "A doped cell's stress-free phases are searched twice, the second time harder. So a lower form may remain.", "Another quasi-random arrangement of the dopants changed 84 energies between phases by 24% on average, and 28 meV per formula unit at most."], "energy_over_the_polar_phase_meV_per_formula_unit": {"monoclinic (P2₁/c)": {"r²SCAN+rVV10": -25.8, "r²SCAN": -42.8, "PBEsol": -44.2, "LDA": -29.9, "HSE06": -57.0, "methods_agree_on_the_sign": "yes"}, "antipolar orthorhombic (Pbca)": {"r²SCAN+rVV10": -9.0, "r²SCAN": -5.4, "PBEsol": -6.7, "LDA": -8.6, "HSE06": -2.8, "methods_agree_on_the_sign": "yes"}, "tetragonal (P4₂/nmc)": {"r²SCAN+rVV10": -2.8, "r²SCAN": 3.9, "PBEsol": -2.1, "LDA": -22.4, "HSE06": 4.5, "methods_agree_on_the_sign": "no"}}, "lowest_of_these": {"r²SCAN+rVV10": "monoclinic", "r²SCAN": "monoclinic", "PBEsol": "monoclinic", "LDA": "monoclinic", "HSE06": "monoclinic"}, "r²SCAN+rVV10_over_the_polar_phase_in_two_other_quasi_random_arrangements_searched_once_meV_per_formula_unit": [{"monoclinic": -27.8, "antipolar": -10.9, "tetragonal": -5.8}, {"monoclinic": -26.1, "antipolar": -9.5, "tetragonal": -4.2}], "changes": {"from": "ZrO2, stress-free", "the monoclinic (P2₁/c) phase's energy over the polar phase's, in meV per formula unit": {"r²SCAN+rVV10": 8.4, "r²SCAN": 7.6, "PBEsol": 8.5, "LDA": 9.6, "HSE06": 5.7, "methods_agree_on_the_sign": "yes"}, "the antipolar orthorhombic (Pbca) phase's energy over the polar phase's, in meV per formula unit": {"r²SCAN+rVV10": 4.8, "r²SCAN": 4.6, "PBEsol": 4.5, "LDA": 4.6, "HSE06": 4.6, "methods_agree_on_the_sign": "yes"}, "the tetragonal (P4₂/nmc) phase's energy over the polar phase's, in meV per formula unit": {"r²SCAN+rVV10": -29.6, "r²SCAN": -26.5, "PBEsol": -28.1, "LDA": -32.5, "HSE06": -27.2, "methods_agree_on_the_sign": "yes"}, "the polar phase's gap, in eV": {"r²SCAN+rVV10": -0.68, "r²SCAN": -0.61, "PBEsol": -0.54, "LDA": -0.6, "HSE06": -0.7, "methods_agree_on_the_sign": "yes"}, "the polar phase's last filled and first empty levels, in eV": {"HSE06": [0.0, -0.69]}}, "phases": {"polar orthorhombic (Pca2₁)": {"search": "PET-MAD relaxed 91 starts, of which 91 kept this phase, and r²SCAN+rVV10 refined 18.", "r²SCAN+rVV10": {"a_b_c_A": [5.281, 5.076, 5.111], "volume_per_cation_site_A3": 34.25, "by_element": {"Ho": {"coordination": 6.4, "bond_A": 2.262, "bader_charge_e": 2.2}, "Zr": {"coordination": 6.6, "bond_A": 2.144, "bader_charge_e": 2.69}, "O": {"coordination": 3.4, "bond_A": 2.148, "bader_charge_e": -1.35}}, "mean_anion_shifts_from_fluorite_A": {"tetragonal_along_a": 0.346, "polar_along_c": 0.27, "antipolar_along_c": 0.263}, "rms_shift_from_the_pure_phase_A": 0.09}, "r²SCAN": {"a_b_c_A": [5.296, 5.088, 5.125]}, "PBEsol": {"a_b_c_A": [5.267, 5.066, 5.099]}, "LDA": {"a_b_c_A": [5.221, 5.031, 5.059]}, "gap_eV": {"r²SCAN+rVV10": 3.72, "r²SCAN": 3.79, "PBEsol": 3.33, "LDA": 3.3, "HSE06": 4.82}, "lowest_sites_found": [{"what": "anion vacancy", "bonded_sites": ["Ho", "Zr", "Zr"], "nearest_dopant_A": 2.0}]}, "monoclinic (P2₁/c)": {"search": "PET-MAD relaxed 91 starts, of which 91 kept this phase, and r²SCAN+rVV10 refined 14.", "r²SCAN+rVV10": {"a_b_c_A": [5.328, 5.168, 5.227], "angles_deg": [90.0, 90.0, 99.2], "volume_per_cation_site_A3": 35.52, "by_element": {"Ho": {"coordination": 6.8, "bond_A": 2.271, "bader_charge_e": 2.2}, "Zr": {"coordination": 6.6, "bond_A": 2.138, "bader_charge_e": 2.68}, "O": {"coordination": 3.4, "bond_A": 2.145, "bader_charge_e": -1.34}}}, "r²SCAN": {"a_b_c_A": [5.354, 5.187, 5.228], "angles_deg": [90.0, 90.0, 99.3]}, "PBEsol": {"a_b_c_A": [5.32, 5.162, 5.215], "angles_deg": [90.0, 90.0, 99.6]}, "LDA": {"a_b_c_A": [5.268, 5.12, 5.182], "angles_deg": [90.0, 90.0, 99.5]}, "gap_eV": {"r²SCAN+rVV10": 4.01, "r²SCAN": 4.06, "PBEsol": 3.59, "LDA": 3.54, "HSE06": 5.11}, "last_filled_and_first_empty_levels'_shifts_from_the_polar_phase_eV": {"HSE06": [0.03, 0.31]}, "lowest_sites_found": [{"what": "anion vacancy", "bonded_sites": ["Zr", "Zr", "Zr"], "nearest_dopant_A": 3.6}]}, "antipolar orthorhombic (Pbca)": {"search": "PET-MAD relaxed 91 starts, of which 91 kept this phase, and r²SCAN+rVV10 refined 11.", "r²SCAN+rVV10": {"a_b_c_A": [5.272, 5.048, 5.112], "volume_per_cation_site_A3": 34.01, "by_element": {"Ho": {"coordination": 6.4, "bond_A": 2.259, "bader_charge_e": 2.19}, "Zr": {"coordination": 6.7, "bond_A": 2.147, "bader_charge_e": 2.69}, "O": {"coordination": 3.4, "bond_A": 2.15, "bader_charge_e": -1.35}}}, "r²SCAN": {"a_b_c_A": [5.281, 5.062, 5.126]}, "PBEsol": {"a_b_c_A": [5.259, 5.038, 5.1]}, "LDA": {"a_b_c_A": [5.22, 5.002, 5.058]}, "gap_eV": {"r²SCAN+rVV10": 3.81, "r²SCAN": 3.89, "PBEsol": 3.41, "LDA": 3.38, "HSE06": 4.91}, "last_filled_and_first_empty_levels'_shifts_from_the_polar_phase_eV": {"HSE06": [-0.1, -0.01]}, "lowest_sites_found": [{"what": "anion vacancy", "bonded_sites": ["Ho", "Zr", "Zr"], "nearest_dopant_A": 2.0}]}, "tetragonal (P4₂/nmc)": {"search": "PET-MAD relaxed 91 starts, of which 91 kept this phase, and r²SCAN+rVV10 refined 11.", "r²SCAN+rVV10": {"a_b_c_A": [5.182, 5.097, 5.103], "volume_per_cation_site_A3": 33.7, "by_element": {"Ho": {"coordination": 7.7, "bond_A": 2.316, "bader_charge_e": 2.22}, "Zr": {"coordination": 6.8, "bond_A": 2.159, "bader_charge_e": 2.69}, "O": {"coordination": 3.4, "bond_A": 2.167, "bader_charge_e": -1.35}}, "rms_shift_from_the_pure_phase_A": 0.12, "share_of_Hf_and_Zr_with_eight_bonds_of_those_that_vacancies_allow": 0.99}, "r²SCAN": {"a_b_c_A": [5.207, 5.109, 5.114]}, "PBEsol": {"a_b_c_A": [5.159, 5.084, 5.091]}, "LDA": {"a_b_c_A": [5.096, 5.045, 5.053]}, "gap_eV": {"r²SCAN+rVV10": 4.51, "r²SCAN": 4.54, "PBEsol": 3.94, "LDA": 3.89, "HSE06": 5.64}, "last_filled_and_first_empty_levels'_shifts_from_the_polar_phase_eV": {"HSE06": [-0.12, 0.69]}, "lowest_sites_found": [{"what": "anion vacancy", "bonded_sites": ["Zr", "Zr", "Zr", "Zr"], "nearest_dopant_A": 4.0}]}, "non-polar orthorhombic (Pbcn)": {"search": "PET-MAD relaxed 163 starts, of which 24 kept this phase, and r²SCAN+rVV10 refined 4.", "not_found": "In r²SCAN+rVV10 it relaxed to a structure nearer to the tetragonal phase. It ended 0.11 Å rms from the pure tetragonal phase, with 0 atoms over 0.7 Å from its sites, and 6% of the way to the polar phase. That end lies at +8.1 meV per formula unit from the polar phase."}}, "r²SCAN+rVV10_structure_of_the_polar_phase": {"cell_A": [[10.562, 0.0, 0.0], [0.0, 10.152, 0.0], [0.0, 0.0, 10.222]], "fractional_positions": {"Ho": "0.0121 0.0050 0.0028; 0.2344 0.5140 0.2583", "Zr": "0.0150 0.0090 0.4982; 0.9832 0.2442 0.2500; 0.9822 0.2419 0.7503; 0.0156 0.5086 0.0003; 0.0142 0.5088 0.5028; 0.9849 0.7420 0.2493; 0.9836 0.7400 0.7500; 0.2353 0.0123 0.2530; 0.2325 0.0053 0.7457; 0.2590 0.2320 0.9825; 0.2637 0.2407 0.5020; 0.2342 0.5084 0.7496; 0.2648 0.7420 0.9985; 0.2651 0.7451 0.5027; 0.5152 0.0078 0.0029; 0.5162 0.0057 0.5033; 0.5024 0.2372 0.2592; 0.4864 0.2417 0.7515; 0.5135 0.5098 0.9961; 0.5123 0.5120 0.4960; 0.4848 0.7444 0.2486; 0.4849 0.7414 0.7502; 0.7403 0.0068 0.2499; 0.7347 0.0077 0.7520; 0.7647 0.2432 0.0002; 0.7668 0.2420 0.5018; 0.7329 0.5114 0.2489; 0.7327 0.5084 0.7474; 0.7667 0.7387 0.9959; 0.7657 0.7427 0.5000", "O": "0.1431 0.1509 0.1274; 0.1159 0.1477 0.3752; 0.1326 0.1431 0.6230; 0.1204 0.1472 0.8675; 0.0702 0.4038 0.1750; 0.1756 0.4069 0.4436; 0.0640 0.4113 0.6862; 0.1869 0.4106 0.9359; 0.1283 0.6540 0.1227; 0.1140 0.6473 0.3792; 0.1351 0.6433 0.6262; 0.1154 0.6394 0.8737; 0.0703 0.9128 0.1980; 0.1877 0.9161 0.4356; 0.0662 0.9075 0.6772; 0.1878 0.9040 0.9204; 0.3858 0.1399 0.1263; 0.3707 0.1104 0.3760; 0.3860 0.1086 0.6252; 0.3666 0.0999 0.8736; 0.4146 0.3563 0.4017; 0.3166 0.3390 0.6798; 0.4272 0.3421 0.9288; 0.3862 0.6094 0.1237; 0.3706 0.6199 0.3811; 0.3836 0.6050 0.6268; 0.3654 0.6076 0.8742; 0.3220 0.8519 0.1722; 0.4330 0.8469 0.4266; 0.3203 0.8411 0.6777; 0.4375 0.8397 0.9296; 0.6390 0.1422 0.1286; 0.6201 0.1406 0.3810; 0.6360 0.1437 0.6291; 0.6117 0.1429 0.8795; 0.5544 0.4077 0.1727; 0.6717 0.4018 0.4206; 0.5648 0.4063 0.6714; 0.6783 0.4068 0.9237; 0.6336 0.6434 0.1245; 0.6153 0.6441 0.3742; 0.6324 0.6424 0.6228; 0.6166 0.6435 0.8729; 0.5672 0.9142 0.1822; 0.6840 0.9080 0.4288; 0.5671 0.9084 0.6794; 0.6820 0.9105 0.9319; 0.8810 0.1146 0.1317; 0.8662 0.1067 0.3785; 0.8847 0.1063 0.6257; 0.8593 0.1123 0.8728; 0.8134 0.3464 0.1782; 0.9278 0.3441 0.4279; 0.8167 0.3428 0.6762; 0.9337 0.3393 0.9311; 0.8825 0.6058 0.1244; 0.8633 0.6062 0.3743; 0.8825 0.6069 0.6251; 0.8641 0.5982 0.8736; 0.8205 0.8434 0.1734; 0.9326 0.8405 0.4305; 0.8151 0.8406 0.6788; 0.9282 0.8288 0.9228"}}, "run_times": ["one phase's search with PET-MAD, and its r²SCAN+rVV10 relaxations in our DFT code, 20 runs (95 atoms): 401 to 2,323 s each on 8 vCPUs (AMD EPYC, AMD EPYC 9755, Intel Xeon).", "tighter r²SCAN+rVV10 relaxations of the phases in our DFT code, 12 runs (95 atoms): 47 to 93 s each on 8 vCPUs (AMD EPYC 9755, Intel Xeon 6975P-C).", "r²SCAN+rVV10 single points in our DFT code, with a search for lower electronic states and Bader charges (95 atoms): 1,767 s on 8 vCPUs (AMD EPYC 9755).", "the phases, bands and saddle relaxed again in r²SCAN, in our DFT code, with steps from PET-MAD (95 atoms): 2,165 s on 8 vCPUs (AMD EPYC 9755).", "tighter r²SCAN relaxations of the phases in our DFT code (95 atoms): 208 s on 8 vCPUs (AMD EPYC 9755).", "r²SCAN single points in our DFT code, with a search for lower electronic states (95 atoms): 896 s on 8 vCPUs (AMD EPYC 9755).", "the phases, bands and saddle relaxed again in PBEsol, in our DFT code, with steps from PET-MAD (95 atoms): 1,047 s on 8 vCPUs (AMD EPYC 9755).", "tighter PBEsol relaxations of the phases in our DFT code (95 atoms): 185 s on 8 vCPUs (AMD EPYC 9755).", "PBEsol single points in our DFT code, with a search for lower electronic states (95 atoms): 408 s on 8 vCPUs (AMD EPYC 9755).", "the phases, bands and saddle relaxed again in LDA, in our DFT code, with steps from PET-MAD (95 atoms): 1,705 s on 8 vCPUs (AMD EPYC 9755).", "tighter LDA relaxations of the phases in our DFT code (95 atoms): 149 s on 8 vCPUs (AMD EPYC 9755).", "LDA single points in our DFT code, with a search for lower electronic states (95 atoms): 330 s on 8 vCPUs (AMD EPYC 9755).", "HSE06 single points in our DFT code, with a search for lower electronic states (95 atoms): 56 s on one H100.", "r²SCAN+rVV10 single points in our DFT code, with a search for lower electronic states, 2 runs (95 atoms): 183 to 250 s each on 8 vCPUs (AMD EPYC 9755)."]}